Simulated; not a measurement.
{"formula": "MnTi3V2(PO4)6", "space_group": "R3", "property": "orbital make-up of the electronic states", "method": {"name": "r²SCAN+U (U = 1.7 eV on Mn, 1.4 eV on Ti and 1 eV on V), with Löwdin's projections of the states", "program": "our DFT code", "known_error": "In our tests on eleven compounds of Cr to Ni, VASP's U, which acts on other orbitals than our DFT code's, gave the d states 1 to 9 points more of the valence edge, in one made the lowest empty state another band's, and moved the d states' centre up by up to 0.4 eV and the anion's p down by up to 0.6 in the five where those were compared, while another choice of orbitals often changes a share by 10 to 60% of itself."}, "notes": ["Our DFT code projects the states on free atoms' orbitals, made orthogonal by Löwdin's method, and our own script averages over energy, so counts and shares are approximate.", "A shell's centre is the mean energy of the middle 80% of its filled states, over all its element's atoms, and its marks are the means around their 10% and 90% points. Its count includes its share of the bonds, so a formally empty shell has one too.", "What a shell has below the lowest energy that is counted, as in the 2s bands of N, O and F, is left out, so its count can be short.", "Energies are from the valence-band top, and states are counted down to −12 eV. A shell may have gaps between its marks, so its centre is a mean and needn't be a level. Weight in a distant band can pull a mark far out, and the centre too.", "The U lowers the filled states of the shell that it acts on and raises the empty ones, so these figures depend on its size.", "The shares of the highest filled and the lowest empty state are means over any states that are degenerate with them. Those within 0.3 eV can differ, since a flatter band nearby can outweigh that state.", "The rest of the states lies in shells that aren't named, such as most elements' outer s, or in no orbital, as between the atoms. Most metals' empty p shells aren't projected on, so their neighbours' counts and shares take in part of that weight.", "The remaining notes are on the crystal's structure and ground state.", "In our tests on oxides, the gap in r²SCAN with a U missed measured ones by 0.5 eV on average, and was about as often too wide as too narrow.", "r²SCAN+U can choose the wrong magnetic order, or give one to a crystal that really has none."], "caution": "The crystal's structure or ground state is in some doubt; see the notes after the results.", "values": {"filled_shells": {"Mn 3d": {"electrons_per_atom": 5.2, "centre_eV": -2.08, "lower_mark_eV": -5.6, "upper_mark_eV": -0.4}, "Ti 3d": {"electrons_per_atom": 1.9, "centre_eV": -6.18, "lower_mark_eV": -9.5, "upper_mark_eV": -3.2}, "V 3d": {"electrons_per_atom": 3.4, "centre_eV": -0.9, "lower_mark_eV": -5.7, "upper_mark_eV": 0.0}, "P 3p": {"electrons_per_atom": 1.0, "centre_eV": -7.46, "lower_mark_eV": -8.7, "upper_mark_eV": -4.6}, "O 2p": {"electrons_per_atom": 5.0, "centre_eV": -5.24, "lower_mark_eV": -8.8, "upper_mark_eV": -2.8}}, "shares_within_0.3_eV_of_the_valence_band_top_percent": {"V 3d": 86, "O 2p": 8, "Ti 3d": 3, "P 3p": 1, "the rest": 2}, "shares_within_0.3_eV_of_the_conduction_band_bottom_percent": {"Ti 3d": 82, "O 2p": 11, "P 3p": 2, "V 3d": 2, "the rest": 4}, "shares_of_the_highest_filled_state_percent": {"V 3d": 88, "O 2p": 10, "Ti 3d": 1, "the rest": 1}, "shares_of_the_lowest_empty_state_percent": {"Ti 3d": 81, "O 2p": 8, "V 3d": 5, "P 3p": 1, "the rest": 5}, "other_spins_edge_below_the_valence_band_top_eV": 0.34, "other_spins_edge_above_the_conduction_band_bottom_eV": 0.13, "top_and_bottom_have_opposite_spins": false}, "structure": {"cell": {"a": 8.615, "c": 20.66}, "sites": [["Mn", "3a", 0, 0, -0.0012], ["Ti", "3a", 0, 0, 0.2091], ["Ti", "3a", 0, 0, 0.5015], ["Ti", "3a", 0, 0, 0.7125], ["V", "3a", 0, 0, 0.357], ["V", "3a", 0, 0, 0.8561], ["P", "9b", 0.0355, 0.3679, 0.7703], ["P", "9b", 0.0438, 0.6725, 0.2717], ["O", "9b", 0.0028, 0.1892, 0.163], ["O", "9b", -0.001, 0.8083, 0.6666], ["O", "9b", 0.0206, 0.1819, 0.78], ["O", "9b", 0.0181, 0.8375, 0.279], ["O", "9b", 0.1185, 0.4544, 0.7079], ["O", "9b", 0.1624, 0.6963, 0.5918], ["O", "9b", 0.1687, 0.7034, 0.2143], ["O", "9b", 0.1608, 0.4928, 0.1032]], "relaxed_in": "r²SCAN+U (U = 1.7 eV on Mn, 1.4 eV on Ti and 1 eV on V)", "starting_structure": "a calculated one from the Materials Project"}, "ground_state": {"method": "r²SCAN+U", "program": "our DFT code", "energy_above_hull_meV_per_atom": 28, "magnetic_order": "ferrimagnetic", "kind_of_order_is_decided_in_this_method": false}, "notes_on_the_results": {"notes": ["The remaining notes are on the crystal's structure and ground state.", "The magnetic order is undecided, since the lowest states are too close to rank with confidence.", "The gap depends on the order: in r²SCAN+U and on the same k-points, another state, with opposed spins and no net moment, has a gap that is 0.05 eV wider."]}, "run_times": {"this_property": ["Our DFT code, r²SCAN+U single point with density of states (36 atoms, 4×4×4 k-mesh, 8×8×8 k-mesh for the density of states, spin-polarised): 4.5 min on 16 vCPUs (AMD EPYC)."]}}